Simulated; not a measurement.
{"formula": "RaMgGe", "space_group": "P4/nmm", "property": "electric field gradients and quadrupole couplings", "method": {"name": "r²SCAN", "program": "dft", "known_error": "In our tests on 74 crystals, 83 quadrupole couplings of various elements lay typically 10% from the measured ones, and within 25% four times in five, though small ones can be far off."}, "notes": ["The gradients are for atoms at rest. Vzz is the tensor's principal value of largest size. A coupling is the size of eQVzz/h, for the isotope's tabulated quadrupole moment Q (Stone, IAEA, INDC(NDS)-0833, 2021).", "We haven't compared a gradient at Ra with measurement, so the known error doesn't cover it.", "The values leave out spin–orbit coupling.", "The remaining notes are on the crystal's structure and ground state.", "Nearly all the compounds of Ra from which the hull is built are copies of like elements' compounds, so a missing competing phase is likelier than usual."], "caution": "Some of these results are doubtful; see the notes after them.", "values": {"sites": {"Ra": {"Vzz_1e21_V_per_m2": 9.65, "asymmetry": 0.0}, "Mg": {"Vzz_1e21_V_per_m2": 0.04, "asymmetry": 0.0, "Vzz_axis": "along c", "isotope": "25Mg", "quadrupole_coupling_size_MHz": 0.203, "highest_NQR_line_MHz": 0.061}, "Ge": {"Vzz_1e21_V_per_m2": 2.78, "asymmetry": 0.0, "isotope": "73Ge", "quadrupole_coupling_size_MHz": 13.2, "highest_NQR_line_MHz": 2.19}}}, "structure": {"origin_choice": 2, "cell": {"a": 4.734, "c": 8.166}, "sites": [["Ra", "2c", 0.25, 0.25, 0.3374], ["Mg", "2a", 0.75, 0.25, 0], ["Ge", "2c", 0.25, 0.25, 0.8036]], "relaxed_in": "r²SCAN", "starting_structure": "a guess, made by putting other elements into another crystal's structure, with its cell estimated from like compounds, by learned potentials and a fit to DFT's volumes"}, "ground_state": {"method": "r²SCAN", "program": "dft", "energy_above_hull_meV_per_atom": 0, "magnetic_order": "none"}, "notes_on_the_results": {"notes": ["At Ra and Ge, a coarser mesh of k-points may change the gradient by up to a quarter, or by 0.04 × 10²¹ V/m² where it is small."]}, "run_times": {"this_property": ["r²SCAN single point with electric field gradients (6 atoms, 2,016 k-points): 19 s on 16 vCPUs (Intel Xeon).", "r²SCAN single point with electric field gradients (6 atoms, 980 k-points): 44 s on 4 vCPUs (Intel Xeon).", "Together these used 8.0 vCPU-minutes."]}}